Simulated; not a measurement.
{"formula": "C6H11N9O10", "space_group": "P2_1", "property": "relaxed structure and formation energy", "method": {"name": "r²SCAN+rVV10", "program": "dft", "known_error": "On molecular and organic crystals with hydrogen in our tests, none with a Hubbard U, it put 14 formation energies 0.1 eV per atom below their measured enthalpies, and made volumes 5% too small, on average. Its competing phases and elements may have used any of our builds. Put on one zero, their energies agreed within 0.13 meV per atom in nine of ten, but about one magnetic run in fifty ended in another state."}, "notes": ["The hull is built from a list of measured and predicted phases of these elements, in the same method. Most of those were relaxed by a learned potential and then loosely by DFT, which in a few left the potential's cell as it was.", "The formation energy leaves out zero-point energy, which matters with so much hydrogen.", "The cohesive energy is relative to free atoms, and not to free molecules.", "An organic compound can lie far above the hull and still keep, since its bonds change only over high barriers.", "The groups are judged by their atoms' distances, and leave out bonds to metals.", "A label such as C1 counts that element's sites, in the structure's order.", "The formation energy is relative to graphite, H₂ molecules, O₂ molecules and N₂ molecules.", "Our list of phases has no other structure of this formula, so none was compared.", "In a crystal of molecules, the gap in r²SCAN+rVV10 was typically 35 to 45% narrower than by G₀W₀ in our tests."], "values": {"formation_energy_eV_per_atom": -0.219, "energy_above_hull_meV_per_atom": 580, "cohesive_energy_eV_per_atom": 4.21, "band_gap_eV": 2.54, "gap_is_direct": false, "least_direct_gap_eV": 2.6, "density_g_per_cm3": 1.83, "volume_Å3_per_atom": 9.32, "magnetic_order": "none", "covalent_groups_of_non_metals_per_formula_unit": {"C6H10N8O7": 1, "HNO3": 1}, "dimensions_of_bonding": 0, "is_polar": true, "nearest_neighbours_Å": {"H–O": 1.02, "C–H": 1.08, "O–N": 1.21, "C–O": 1.23, "C–N": 1.29, "N–N": 1.35}, "neighbours": {"C1 and C6": "3 H at 1.08 to 1.09 Å and 1 N at 1.45 Å", "C2 and C5": "2 H at 1.08 to 1.09 Å (110° apart) and 2 N at 1.44 to 1.46 Å (N–C–N 112 to 113°)", "C3": "1 O at 1.23 Å and 2 N at 1.38 and 1.39 Å", "C4": "3 N (1 at 1.29, 1 at 1.37 and 1 at 1.44 Å)", "H1, H2, H3, H5, H6, H7, H8, H9, H10 and H11": "1 C at 1.08 to 1.09 Å", "H4": "1 O at 1.02 Å, facing 1 O at 1.56 Å (O–H···O 180°)", "O1, O2, O3, O4, O7, O8, O9 and O10": "1 N at 1.21 to 1.24 Å", "O5": "1 H at 1.02 Å and 1 N at 1.35 Å", "O6": "1 C at 1.23 Å", "N1": "3 O (1 at 1.21, 1 at 1.22 and 1 at 1.35 Å)", "N2 and N8": "2 O at 1.22 to 1.24 Å and 1 N at 1.35 Å", "N3, N5 and N9": "1 N at 1.35 Å and 2 C at 1.38 to 1.45 Å", "N4": "3 C (1 at 1.37, 1 at 1.39 and 1 at 1.46 Å)", "N6": "2 O at 1.22 and 1.23 Å (126° apart) and 1 C at 1.44 Å", "N7": "1 C at 1.29 Å and 1 N at 1.35 Å (C–N–N 104°)"}, "lowest_mixture_of_other_formulas": [{"formula": "NH4HCO3", "space_group": "Pccn", "share_of_atoms": 0.417, "formation_energy_eV_per_atom": -0.965, "structure_is_from": "the Materials Project"}, {"formula": "C3H3O3N3", "space_group": "C2/c", "share_of_atoms": 0.389, "formation_energy_eV_per_atom": -0.711, "structure_is_from": "the Materials Project"}, {"formula": "N2", "space_group": "P4_2/mnm", "share_of_atoms": 0.111, "formation_energy_eV_per_atom": -0.047, "structure_is_from": "the Materials Project"}, {"formula": "CO2", "space_group": "Pa-3", "share_of_atoms": 0.083, "formation_energy_eV_per_atom": -1.384, "structure_is_from": "the Materials Project"}], "energy_above_that_mixture_meV_per_atom": 580}, "measured": ["Measured at 173 K: a = 10.828 Å, b = 5.585 Å, c = 12.363 Å and β = 107.59° (New J. Chem., 2016; COD 7055517). The relaxed volume is 5.8% smaller. In the measured cell, the relaxed fractional coordinates put every atom but H within 0.15 Å of its measured place, and every H within 0.28 Å. A measured place of H is often rough, above all where it was found with X-rays, which hardly see H and put it too near the atom that it is bonded to.", "Measured: volume 9.90 Å³/atom (173 K, diffraction)."], "structure": {"cell": {"a": 10.729, "b": 5.416, "c": 12.194, "beta": 108.73}, "sites": [["C", "2a", 0.0747, 0, 0.2201], ["C", "2a", 0.1686, 0.5442, 0.9041], ["C", "2a", 0.2531, 0.6556, 0.7428], ["C", "2a", 0.3272, 0.893, 0.8961], ["C", "2a", 0.3641, 0.9082, 0.624], ["C", "2a", 0.388, 0.464, 0.2951], ["H", "2a", 0.0353, 0.8312, 0.2439], ["H", "2a", 0.1191, 0.1138, 0.2965], ["H", "2a", 0.149, 0.9557, 0.1798], ["H", "2a", 0.1568, 0.4932, 0.5409], ["H", "2a", 0.1676, 0.3535, 0.8762], ["H", "2a", 0.2066, 0.5561, 0.9978], ["H", "2a", 0.2949, 0.821, 0.5491], ["H", "2a", 0.3175, 0.4776, 0.342], ["H", "2a", 0.3428, 0.3709, 0.2126], ["H", "2a", 0.3602, 0.1077, 0.6135], ["H", "2a", 0.4204, 0.6469, 0.2802], ["O", "2a", 0.0458, -0.0039, 0.6941], ["O", "2a", 0.0615, 0.991, 0.5211], ["O", "2a", 0.1018, 0.9731, 0.9619], ["O", "2a", 0.1071, 0.4192, 0.1309], ["O", "2a", 0.1327, 0.4926, 0.4528], ["O", "2a", 0.1933, 0.4952, 0.6751], ["O", "2a", 0.369, 0.8291, 0.0888], ["O", "2a", 0.3728, 0.0298, 0.3802], ["O", "2a", 0.4046, 0.1945, 0.0308], ["O", "2a", 0.4152, 0.4658, 0.564], ["N", "2a", -0.0003, 0.4937, 0.4106], ["N", "2a", 0.0077, 0.8513, 0.8997], ["N", "2a", 0.0344, 0.631, 0.8614], ["N", "2a", 0.2572, 0.6818, 0.8569], ["N", "2a", 0.3265, 0.8512, 0.7257], ["N", "2a", 0.3693, 0.9787, 0.014], ["N", "2a", 0.3707, 0.9976, 0.8202], ["N", "2a", 0.4862, 0.0962, 0.3945], ["N", "2a", 0.4958, 0.8299, 0.6363]], "relaxed_in": "r²SCAN+rVV10", "before_relaxation": {"source": "a measured one from the Crystallography Open Database", "space_group": "P2_1", "cell": {"a": 10.828, "b": 5.585, "c": 12.363, "beta": 107.59}, "sites": [["C", "2a", 0.0734, 0, 0.2197], ["C", "2a", 0.1644, 0.548, 0.9], ["C", "2a", 0.2527, 0.6628, 0.7422], ["C", "2a", 0.3272, 0.8824, 0.8951], ["C", "2a", 0.3671, 0.9075, 0.6272], ["C", "2a", 0.3882, 0.4643, 0.3], ["H", "2a", 0.042, 0.8744, 0.245], ["H", "2a", 0.115, 0.0934, 0.281], ["H", "2a", 0.141, 0.9624, 0.188], ["H", "2a", 0.149, 0.5014, 0.528], ["H", "2a", 0.167, 0.3804, 0.8733], ["H", "2a", 0.1975, 0.5514, 0.9821], ["H", "2a", 0.304, 0.8304, 0.5631], ["H", "2a", 0.322, 0.4554, 0.3404], ["H", "2a", 0.35, 0.3884, 0.23], ["H", "2a", 0.362, 0.0864, 0.6191], ["H", "2a", 0.416, 0.6174, 0.297], ["O", "2a", 0.0415, 0.0028, 0.6902], ["O", "2a", 0.0604, 0.9975, 0.52], ["O", "2a", 0.0972, 0.9627, 0.9586], ["O", "2a", 0.1086, 0.4083, 0.1298], ["O", "2a", 0.1324, 0.4993, 0.4536], ["O", "2a", 0.1917, 0.5113, 0.6749], ["O", "2a", 0.3647, 0.8119, 0.0842], ["O", "2a", 0.3745, 0.0351, 0.3789], ["O", "2a", 0.3978, 0.1708, 0.0306], ["O", "2a", 0.4164, 0.4756, 0.5728], ["N", "2a", 0.0012, 0.4993, 0.4124], ["N", "2a", 0.005, 0.8442, 0.8975], ["N", "2a", 0.0328, 0.634, 0.8572], ["N", "2a", 0.2546, 0.6834, 0.8548], ["N", "2a", 0.3287, 0.8472, 0.7277], ["N", "2a", 0.3654, 0.961, 0.0131], ["N", "2a", 0.3747, 0.985, 0.8238], ["N", "2a", 0.4864, 0.1023, 0.3904], ["N", "2a", 0.497, 0.8311, 0.6365]]}}, "notes_on_the_results": {"notes": ["DFT reaches this structure both by itself and after a learned potential has taken the relaxation's first steps. No distortion of lower symmetry was looked for, except any that an order of spins or orbitals brings, so the crystal may be unstable against one.", "Its volume ends 6% smaller than in the measured structure from which it began. The calculation leaves out thermal and zero-point expansion.", "The strongest bonds, judged by their lengths, form separate C₆H₁₀O₇N₈ and HNO₃ groups, and the shortest contact between those is H–O at 1.56 Å. Between atoms other than H it is O–O at 2.58 Å.", "No moments survive from a start with parallel spins.", "The band gap is indirect, from the zone-boundary point k = (0.5, 0, 0) to a point near k = (0, 0.4, 0). The least direct gap lies at Γ. Here k is in the reciprocal axes of the conventional cell."]}, "run_times": {"relaxation_and_ground_state": ["The learned potential PET-MAD, first guess at the structure, which DFT may not use (72 atoms): 59 s on 4 vCPUs (AMD EPYC).", "r²SCAN+rVV10 single point, 2 runs (72 atoms, 18 k-points, spin-polarised): 36 to 43 s each on 16 vCPUs (Intel Xeon).", "r²SCAN+rVV10 relaxation, 4 runs (72 atoms): from 27 s (60 k-points, 2 steps) to 87 s (18 k-points, 15 steps) on 16 vCPUs (Intel Xeon), summing to 3.4 min.", "r²SCAN+rVV10 single point with band energies, 2 runs (72 atoms, 18 k-points): 44 s (bands at 47 k-points) and 50 s (bands at 27 k-points) on 16 vCPUs (Intel Xeon).", "Together these used 1.7 vCPU-hours."]}}